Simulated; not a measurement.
{"material": "amorphous Sb₁₇Ge₅Se₇₈", "nominal_atomic_percent": {"Ge": 5.0, "Sb": 17.0, "Se": 78.0}, "how_its_cells_were_made": "A learned potential (a NEP) cooled 6 melts of about 100 atoms (starting temperature 1200 K) at 0.7 K/ps, under 0.3 GPa, and another, PET-MAD, annealed them. VASP, in r²SCAN+rVV10 without spin, then relaxed each glass's atoms and volume at 0 K. The melts were cooled under a load, which was chosen to bring six trial glasses near their measured densities. So fast a quench leaves more disorder than a real glass has, and the composition may really crystallise or unmix.", "cell": "Number 4 of 6. One cell's values scatter about the glass's.", "atoms_in_the_cell": {"Ge": 5, "Sb": 16, "Se": 76}, "structure": {"method": "A learned potential's quench, last relaxed in r²SCAN+rVV10 by our DFT code.", "cubic_cell_side_angstrom": 14.358, "positions_angstrom": {"Ge": [[13.62, 2.54, 3.31], [10.21, 3.59, 6.67], [11.47, 1.6, 11.26], [10.58, 12.1, 4.28], [9.64, 7.81, 0.63]], "Sb": [[7.58, 6.82, 6.21], [5.61, 4.57, 4.31], [11.34, 4.75, 1.54], [5.89, 1.66, 12.25], [3.61, 7.74, 12.95], [2.36, 1.11, 4.54], [7.21, 11.09, 5.39], [13.1, 12.44, 11.4], [6.25, 6.05, 0.93], [1.48, 10.58, 13.5], [2.8, 3.6, 1.6], [0.56, 12.76, 2.49], [2.05, 9.6, 3.96], [7.2, 2.81, 8.93], [5.66, 9.02, 2.75], [13.12, 10.29, 6.57]], "Se": [[3.16, 7.49, 10.4], [8.79, 6.45, 3.83], [1.37, 10.86, 8.47], [9.09, 11.49, 10.54], [5.03, 12.04, 12.53], [2.95, 12.1, 1.38], [5.4, 12.35, 6.78], [14.11, 0.82, 9.02], [8.89, 8.61, 2.79], [3.12, 9.72, 7.27], [8.59, 1.35, 0.1], [13.0, 12.88, 6.83], [7.86, 0.12, 2.0], [12.53, 3.8, 13.76], [13.67, 4.86, 7.25], [0.95, 1.67, 1.84], [6.68, 2.5, 5.54], [11.25, 1.53, 7.4], [12.62, 6.08, 10.73], [8.63, 5.77, 14.24], [0.76, 7.66, 5.11], [8.69, 13.23, 5.12], [1.79, 12.95, 4.78], [7.88, 0.01, 12.66], [7.15, 8.3, 9.14], [13.54, 2.52, 10.5], [5.47, 4.73, 9.32], [2.07, 5.36, 10.59], [4.08, 4.88, 7.42], [13.48, 6.74, 8.73], [2.27, 13.11, 8.13], [10.07, 1.02, 9.36], [10.76, 12.11, 1.88], [8.85, 3.04, 4.7], [2.57, 3.12, 7.77], [11.88, 5.11, 5.74], [10.9, 9.95, 5.17], [11.9, 7.31, 0.78], [11.53, 14.1, 12.69], [11.48, 1.98, 2.8], [5.67, 10.54, 14.25], [6.23, 3.66, 1.95], [8.49, 12.31, 1.38], [7.43, 13.04, 9.88], [2.98, 4.17, 4.13], [10.49, 3.4, 12.52], [5.5, 11.51, 3.45], [9.91, 8.16, 11.6], [3.68, 1.27, 6.86], [14.25, 10.27, 2.67], [8.11, 6.89, 10.81], [3.8, 14.27, 1.1], [7.52, 3.55, 11.42], [4.69, 0.63, 3.09], [0.89, 5.31, 1.07], [3.25, 10.88, 11.54], [6.08, 8.59, 13.0], [0.36, 12.89, 13.44], [8.82, 8.69, 7.52], [13.73, 5.04, 2.89], [9.2, 4.74, 8.39], [2.17, 7.63, 7.05], [5.26, 0.86, 9.95], [12.44, 13.54, 4.66], [5.78, 11.62, 8.96], [1.77, 14.26, 10.04], [10.86, 12.06, 9.06], [11.99, 9.95, 8.89], [12.35, 10.18, 12.51], [0.03, 2.12, 5.47], [4.57, 5.3, 13.44], [5.53, 8.23, 5.28], [9.18, 9.53, 13.41], [0.31, 5.5, 12.04], [0.04, 9.39, 11.65], [3.23, 8.18, 2.17]]}}, "density": {"method": "The volume that VASP's r²SCAN+rVV10 gave after the learned potential's quench.", "known_error": "It was about 4% under the measured density in 32 chalcogenide glasses and films.", "g_per_cm3": 4.66}, "thermal_conductivity": {"method": "Calculated by the harmonic theory of Allen and Feldman, in r²SCAN+rVV10 without spin, by our plane-wave PAW DFT code. That relaxed the cell's atoms again at its volume, to 0.003 eV/Å, and found its force constants by perturbation theory, at 300 eV and Γ. They were interpolated to 4×4×4 wavevectors. The long-ranged forces of the Born charges are left out in this cell, where the filled and empty levels at that k-point, which may be a defect's, lie within 0.5 eV, and the levels there are smeared by 0.05 eV. A mode's diffusivity sums its couplings to the others by the heat flux, and we gave that sum's delta function a Gaussian's standard deviation of 0.34 meV, which is four spacings of the lower half of the modes. The modes have Bose–Einstein statistics, and the structure is frozen at every temperature. Anharmonicity, the long free paths of sound waves, any electrons' heat and a film's interfaces are left out.", "known_error": "It usually reads low, and it failed its check on changes. For about 35 chalcogenide glasses and films at room temperature, it gave a median of about 0.75 of the measured value, and 0.6 to 1.15 for eight in ten. Most bulk selenides read about 0.7, as did Ge₂Sb₂Te₅, the best-measured film, while one laboratory's films and two Te-rich glasses mostly read high. It followed the changes among bulk Ge–Ga–Se glasses, but among like tellurides it did worse than assuming none. Other temperatures are unchecked, and many such glasses soften or crystallise below 600 K.", "cautions": ["Some of these results are doubtful; see the notes after them."], "at_300_k_w_per_m_k": 0.141, "along_x_y_and_z_at_300_k_w_per_m_k": [0.148, 0.122, 0.153], "by_temperature_w_per_m_k": {"100 K": 0.131, "150 K": 0.137, "200 K": 0.139, "250 K": 0.14, "300 K": 0.141, "400 K": 0.142, "500 K": 0.142, "600 K": 0.142}, "notes_on_the_results": {"cautions": ["In this cell, some interpolated modes away from Γ are imaginary, and are left out."]}}, "run_times": ["r²SCAN+rVV10 relaxation, perturbation theory and Allen–Feldman sums in our DFT code (97 atoms): 610 s on 16 vCPUs (AMD EPYC)."]}